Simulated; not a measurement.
{"formula": "RbLiBi2Mo4O16", "space_group": "C2/c", "property": "refractive index and optical absorption", "method": {"name": "r²SCAN with spin–orbit coupling, by independent particles, with the shift that would give HSE06's gap without the coupling, and without excitons, local fields or phonons", "program": "dft", "known_error": "In our tests it missed 15 measured gaps of compounds of Tl, Pb or Bi by 0.4 eV on average, mostly too low, and eight refractive indices were 4% too high."}, "notes": ["Each transition is smeared by 0.1 eV, which limits how well an onset is placed.", "The onsets share the error of HSE06's gap. In our tests on 25 oxides of early transition metals to which it gave 2 to 4 eV, HSE06 missed the measured gap, mostly an edge of absorption, by 0.4 eV on average, and was usually too wide.", "The remaining notes are on the crystal's structure and ground state.", "With spin–orbit coupling a gap in r²SCAN is usually too narrow, so it needn't be nearer the real one than the gap without."], "caution": "The crystal's structure or ground state is in some doubt; see the notes after the results.", "structure": {"cell": {"a": 5.302, "b": 12.994, "c": 19.631, "beta": 93.2}, "sites": [["Rb", "4e", 0, 0.0327, 0.25], ["Li", "4e", 0, 0.315, 0.25], ["Bi", "8f", 0.0026, 0.1468, 0.0374], ["Mo", "8f", 0.0114, 0.255, 0.6496], ["Mo", "8f", 0.0227, 0.4384, 0.0927], ["O", "8f", 0.1006, 0.4075, 0.33], ["O", "8f", 0.1244, 0.1391, 0.8294], ["O", "8f", 0.1526, 0.3325, 0.0441], ["O", "8f", 0.1758, 0.2424, 0.5706], ["O", "8f", 0.2287, 0.2891, 0.7153], ["O", "8f", 0.2339, 0.4563, 0.6038], ["O", "8f", 0.2453, 0.4822, 0.4601], ["O", "8f", 0.2441, 0.3459, 0.8654]], "relaxed_in": "r²SCAN", "starting_structure": "a measured one from the Crystallography Open Database"}, "values": {"refractive_index_at_long_wavelengths": 2.22, "electronic_permittivity": 4.93, "refractive_index_at_589_nm": 2.31, "refractive_index_at_589_nm_by_polarisation": {"along b": 2.28, "at 16° from c": 2.29, "at 19° from a": 2.36}, "birefringence_at_long_wavelengths": 0.065, "birefringence_at_589_nm": 0.083, "abbe_number": 17, "onset_of_direct_absorption_at_1_per_μm_eV": 3.73, "onset_above_band_gap_eV": 0.01, "onset_of_direct_absorption_at_10_per_μm_eV": 3.78, "direct_absorption_at_589_nm_per_μm": 0, "efficiency_of_an_ideal_solar_cell_0.5_μm_thick_by_direct_absorption_percent": 0.5}, "ground_state": {"method": "r²SCAN", "program": "dft", "energy_above_hull_meV_per_atom": 0, "magnetic_order": "none"}, "notes_on_the_results": {"notes": ["Every transition is moved up by 0.79 eV, which without the coupling would make the least direct gap 3.97 eV, as in HSE06. The coupling narrows r²SCAN's least direct gap by 0.25 eV, to 2.94 eV, which the shift makes 3.73 eV. It narrows r²SCAN's band gap by 0.24 eV, and the same change turns the 3.96 eV in HSE06 into 3.72 eV.", "The polarisations' onsets lie close together: their spread, from where one reaches 1 per μm to where all do, is 0.03 eV.", "Up to 11 eV, the mean ε₂, smoothed by 0.1 eV, has peaks of 6.5 at 5.9 eV and 6.4 at 8.7 eV.", "Without the coupling, by the same functional and shift, absorption would reach 1 per μm at 3.97 eV, which is 0.01 eV above its band gap of 3.96 eV; the spread between polarisations would be 0.33 eV; the index at 589 nm would be 2.28; the Abbe number would be 19.9; a film's efficiency would be 0.0%.", "The remaining notes are on the crystal's structure and ground state.", "The ground state's band edges weren't searched for again with spin–orbit coupling, so its gap with that may be too wide.", "Without spin–orbit coupling, a wide gap in r²SCAN of an oxide of Bi is typically within about 10% of the measured edge of absorption."]}, "run_times": {"this_property": ["r²SCAN single point (48 atoms, 20 k-points): 11 s on 16 vCPUs (AMD EPYC).", "HSE06 single point with band energies (48 atoms, 12 k-points, bands at 6 k-points): 46 s on 32 vCPUs (AMD EPYC).", "r²SCAN+SOC single point with band energies (48 atoms, 20 k-points, with a search for the band edges over many further k-points): 54 s on 16 vCPUs (AMD EPYC).", "r²SCAN+SOC single point with independent-particle optics (48 atoms, 24 k-points, 192-point k-mesh for the optics, 756 bands): 17 min on 16 vCPUs (AMD EPYC).", "r²SCAN single point with independent-particle optics, 2 runs (48 atoms, 378 bands): 69 s (40 k-points, 20-point k-mesh for the optics, k·p interpolation between the k-points) and 2.4 min (24 k-points, 192-point k-mesh for the optics) on 16 vCPUs (AMD EPYC).", "Together these used 6.1 vCPU-hours."]}}